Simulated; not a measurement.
{"formula": "Nd2Sb", "space_group": "I4/mmm", "property": "magnetic ground state among collinear orders", "method": {"name": "r²SCAN+rVV10", "program": "our DFT code", "known_error": "On metals with no moment on V to Ni or in an f shell in our tests, it told rightly whether a magnet has a net moment or is an antiferromagnet in 4 of 7, gave moments to 7 of 18 that have no magnetic order, and made weak magnets' moments several times too large. Its competing phases and elements may have used one too. Put on one zero, their energies agreed within 0.13 meV per atom in nine of ten, but about one magnetic run in fifty ended in another state."}, "notes": ["The moments are spins alone, and a site's is that within a sphere whose radius is about 0.4 of its atom's shortest bond.", "A label such as Nd1 counts that element's sites, in the structure's order.", "The values with spin–orbit coupling rest on a further run, with no atom moved and the spins started along c. All the others leave it out. That run, and the one without it on the same k-points, are VASP's in r²SCAN, since our DFT code can't add it with our PAW files that hold 4f electrons in the core. VASP's hold them there too.", "Nd is calculated as trivalent, with its 4f electrons held in the core, so their moment and levels are left out. Its PAW file is pslibrary's, regenerated with an added f projector that was set by agreement with VASP.", "The ground state's values with spin–orbit coupling are our DFT code's without it, plus the changes that VASP finds in r²SCAN, since our DFT code can't add it with our PAW files that hold 4f electrons in the core."], "caution": "Some of these results are doubtful; see the notes after them.", "structure": {"cell": {"a": 4.538, "c": 17.75}, "sites": [["Nd", "4c", 0, 0.5, 0], ["Nd", "4e", 0, 0, 0.18], ["Sb", "4e", 0, 0, 0.3621]], "relaxed_in": "r²SCAN+rVV10", "starting_structure": "a measured one from the Crystallography Open Database"}, "values": {"magnetic_order_without_4f_moments": "ferromagnetic", "kind_of_order_is_decided_in_this_method": true, "net_moment_without_4f_moments_μB_per_formula_unit": 0.73, "magnetisation_without_4f_moments_T": 0.093, "site_moments_without_4f_moments_μB": {"Nd1": 0.22, "Nd2": 0.14}, "spin_polarisation_at_fermi_level_percent_without_4f_moments": -33, "with_spin_orbit": {"sizes_of_spin_moments_without_4f_moments_μB": {"Nd": 0.21}, "net_spin_moment_without_4f_moments_μB_per_formula_unit": 0.86}, "without_it_on_the_same_k_points": {"sizes_of_spin_moments_without_4f_moments_μB": {"Nd": 0.21}, "net_spin_moment_without_4f_moments_μB_per_formula_unit": 0.87}, "list_of_orders": [{"order": "parallel spins", "energy_meV_per_magnetic_atom": 0}, {"order": "no moments", "energy_meV_per_magnetic_atom": 6.9}]}, "ground_state": {"method": "r²SCAN+rVV10", "program": "our DFT code", "energy_above_hull_meV_per_atom": 0}, "notes_on_the_results": {"notes": ["By their coarse meshes of k-points, the list's energies can be several meV off.", "Its only moments lie outside the 4f shells of Nd. The real crystal's order would be set by the 4f moments, which are left out.", "The polarisation is averaged over about 0.1 eV, and is negative since it favours the minority spin.", "DFT often gives a metal weak moments, outside its 4f shells, that the real one lacks, so this one's may not be real.", "This is the lowest state found from nine collinear starts. The list's distances and energies, per Nd, are from rougher runs with fewer k-points, on the structure relaxed from parallel spins. With the two compared states relaxed and with the full k-points, the best other state lies 5.6 meV per Nd higher."]}}